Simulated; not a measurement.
{"material": "amorphous Er₀.₆Al₀.₄O₁.₅ on 4H-SiC", "family": "amorphous insulators on GaN and silicon carbide", "design": {"channel": "4H-SiC", "host": "Er", "guest": "Al", "share": 0.4, "nitrogen": 0}, "what": "one periodic stack of amorphous Er₀.₆Al₀.₄O₁.₅ and 4H-SiC(0001), with two interfaces", "formula": "Al16Er24C120H24O72Si120", "method": "Quenched from the melt with the learned potential PET-MAD, and partly relaxed in r²SCAN (our DFT code) with the channel's inner planes held. The barriers use this stack's line-up, HSE06 edges for the channel, and dielectric-dependent PBE0 edges for the vibrating glass. The channel is two mirrored halves, whose backs are capped with hydrogen and face each other across a gap.", "check_against_measurements": {"summary": "Barriers for holes were compared with 18 photoemission values from three groups, mostly of simple oxides on GaN. A change of insulator within one group's values was 0.63 eV off, against 1.03 eV for predicting no change, but among the metal oxides alone it was hardly better than predicting no change. Barriers for electrons failed the same check (1.6 eV off, no better than no change), and oxynitrides, the interface's own dipole and the other properties are unchecked.", "properties": {"barrier for holes": {"bar": "missed, with an error in a change of 0.63 eV, where 0.5 was allowed and predicting no change gives 1.03", "least_change_taken_as_resolved": "0.65 eV"}}, "failed": {"barrier for electrons": "an error in a change of 1.63 eV, against a bar of 0.50 and 1.60 for predicting no change"}}, "known_limit": "Against 12 measured cases on GaN and SiC, ten of this method's conduction edges were within about 0.8 eV, as often high as low. MgO's was about 3 eV too low, and that of an oxide of Al and Ti 1.5 eV too high. So a change in the barrier for electrons between insulators was no better than predicting none. Where our DFT code holds a lanthanide's 4f shell in the core, it uses pslibrary's PAW files with an added f projector. That projector was set by agreement with VASP, so a repeat in VASP isn't wholly independent.", "caveats": ["The learned potential treated Er as Y. DFT has Er with its 4f shell in the core, so the edges leave out any 4f levels.", "By our own rule, a cell is partly crystallised if its cations' strongest Bragg peak is over half a perfect crystal's. Glassy ones have 0.15 to 0.4 of it, and some lie between.", "The hybrid's gaps of these glasses can miss those of real films by about 2 eV either way. Silica's is 9.9 eV against a measured 8.9 (Afanas'ev and Stesmans, 2000), and MgO's barriers on GaN are 2.3 eV for holes and 0.1 for electrons, against a measured 1.2 and 2.8 (Supardan and colleagues, 2019)."], "quench_ps": 14.1, "partly_crystallised": false, "strongest_bragg_peak_of_the_cations": 0.274, "barriers_ev": {"electrons": 0.301, "holes": 2.905}, "r2scan_gap_at_one_k_point_ev": 2.096, "largest_force_left_ev_angstrom": 0.089, "structure_from_learned_potential": {"lattice_angstrom": [[9.228, 5.328, 0.0], [-9.228, 5.328, 0.0], [0.0, 0.0, 45.287]], "sites_fractional": [["Si", 0.9977, 0.4929, 0.6092], ["Si", 0.1622, 0.8316, 0.6072], ["Si", 0.0012, 0.9997, 0.604], ["Si", 0.1697, 0.3326, 0.6047], ["Si", 0.3343, 0.6672, 0.6053], ["Si", 0.3355, 0.1668, 0.6037], ["Si", 0.4993, 0.5014, 0.6024], ["Si", 0.6687, 0.8346, 0.603], ["Si", 0.5025, 0.0043, 0.6049], ["Si", 0.6647, 0.3345, 0.6047], ["Si", 0.8277, 0.6624, 0.6075], ["Si", 0.8392, 0.1703, 0.6048], ["C", 0.164, 0.6644, 0.5938], ["C", 0.3317, 0.9976, 0.5918], ["C", 0.1685, 0.1654, 0.5903], ["C", 0.3329, 0.5013, 0.5905], ["C", 0.5004, 0.8356, 0.5911], ["C", 0.4991, 0.3336, 0.5901], ["C", 0.6682, 0.6671, 0.5902], ["C", 0.8354, 0.0014, 0.5908], ["C", 0.6693, 0.1695, 0.5913], ["C", 0.8345, 0.4999, 0.5931], ["C", 0.9957, 0.8289, 0.5924], ["C", 0.0039, 0.3353, 0.5914], ["Si", 0.1655, 0.6657, 0.5507], ["Si", 0.3325, 0.999, 0.5497], ["Si", 0.1669, 0.1664, 0.5491], ["Si", 0.3328, 0.5003, 0.5492], ["Si", 0.4997, 0.8338, 0.5494], ["Si", 0.4997, 0.3331, 0.5488], ["Si", 0.6677, 0.6669, 0.549], ["Si", 0.8338, 0.0004, 0.5492], ["Si", 0.6673, 0.1674, 0.5496], ["Si", 0.8342, 0.5003, 0.5505], ["Si", 0.9988, 0.8318, 0.5501], ["Si", 0.0007, 0.3344, 0.5499], ["C", 0.1667, 0.5, 0.5357], ["C", 0.3333, 0.8333, 0.5357], ["C", 0.1667, 1.0, 0.5357], ["C", 0.3333, 0.3333, 0.5357], ["C", 0.5, 0.6667, 0.5357], ["C", 0.5, 0.1667, 0.5357], ["C", 0.6667, 0.5, 0.5357], ["C", 0.8333, 0.8333, 0.5357], ["C", 0.6667, 1.0, 0.5357], ["C", 0.8333, 0.3333, 0.5357], ["C", 0.0, 0.6667, 0.5357], ["C", 0.0, 0.1667, 0.5357], ["Si", 0.1667, 0.5, 0.4939], ["Si", 0.3333, 0.8333, 0.4939], ["Si", 0.1667, 1.0, 0.4939], ["Si", 0.3333, 0.3333, 0.4939], ["Si", 0.5, 0.6667, 0.4939], ["Si", 0.5, 0.1667, 0.4939], ["Si", 0.6667, 0.5, 0.4939], ["Si", 0.8333, 0.8333, 0.4939], ["Si", 0.6667, 1.0, 0.4939], ["Si", 0.8333, 0.3333, 0.4939], ["Si", 0.0, 0.6667, 0.4939], ["Si", 0.0, 0.1667, 0.4939], ["C", 0.1667, 0.6667, 0.48], ["C", 0.3333, 0.0, 0.48], ["C", 0.1667, 0.1667, 0.48], ["C", 0.3333, 0.5, 0.48], ["C", 0.5, 0.8333, 0.48], ["C", 0.5, 0.3333, 0.48], ["C", 0.6667, 0.6667, 0.48], ["C", 0.8333, 0.0, 0.48], ["C", 0.6667, 0.1667, 0.48], ["C", 0.8333, 0.5, 0.48], ["C", 0.0, 0.8333, 0.48], ["C", 0.0, 0.3333, 0.48], ["Si", 0.1667, 0.6667, 0.4383], ["Si", 0.3333, 0.0, 0.4383], ["Si", 0.1667, 0.1667, 0.4383], ["Si", 0.3333, 0.5, 0.4383], ["Si", 0.5, 0.8333, 0.4383], ["Si", 0.5, 0.3333, 0.4383], ["Si", 0.6667, 0.6667, 0.4383], ["Si", 0.8333, 0.0, 0.4383], ["Si", 0.6667, 0.1667, 0.4383], ["Si", 0.8333, 0.5, 0.4383], ["Si", 0.0, 0.8333, 0.4383], ["Si", 0.0, 0.3333, 0.4383], ["C", 1.0, 0.5, 0.4245], ["C", 0.1667, 0.8333, 0.4245], ["C", 0.0, 0.0, 0.4245], ["C", 0.1667, 0.3333, 0.4245], ["C", 0.3333, 0.6667, 0.4245], ["C", 0.3333, 0.1667, 0.4245], ["C", 0.5, 0.5, 0.4245], ["C", 0.6667, 0.8333, 0.4245], ["C", 0.5, 1.0, 0.4245], ["C", 0.6667, 0.3333, 0.4245], ["C", 0.8333, 0.6667, 0.4245], ["C", 0.8333, 0.1667, 0.4245], ["Si", 1.0, 0.5, 0.3827], ["Si", 0.1667, 0.8333, 0.3827], ["Si", 0.0, 0.0, 0.3827], ["Si", 0.1667, 0.3333, 0.3827], ["Si", 0.3333, 0.6667, 0.3827], ["Si", 0.3333, 0.1667, 0.3827], ["Si", 0.5, 0.5, 0.3827], ["Si", 0.6667, 0.8333, 0.3827], ["Si", 0.5, 1.0, 0.3827], ["Si", 0.6667, 0.3333, 0.3827], ["Si", 0.8333, 0.6667, 0.3827], ["Si", 0.8333, 0.1667, 0.3827], ["C", 0.1667, 0.6667, 0.3688], ["C", 0.3333, 0.0, 0.3688], ["C", 0.1667, 0.1667, 0.3688], ["C", 0.3333, 0.5, 0.3688], ["C", 0.5, 0.8333, 0.3688], ["C", 0.5, 0.3333, 0.3688], ["C", 0.6667, 0.6667, 0.3688], ["C", 0.8333, 0.0, 0.3688], ["C", 0.6667, 0.1667, 0.3688], ["C", 0.8333, 0.5, 0.3688], ["C", 0.0, 0.8333, 0.3688], ["C", 0.0, 0.3333, 0.3688], ["H", 0.1667, 0.6667, 0.3452], ["H", 0.3333, 0.0, 0.3452], ["H", 0.1667, 0.1667, 0.3452], ["H", 0.3333, 0.5, 0.3452], ["H", 0.5, 0.8333, 0.3452], ["H", 0.5, 0.3333, 0.3452], ["H", 0.6667, 0.6667, 0.3452], ["H", 0.8333, 0.0, 0.3452], ["H", 0.6667, 0.1667, 0.3452], ["H", 0.8333, 0.5, 0.3452], ["H", 0.0, 0.8333, 0.3452], ["H", 0.0, 0.3333, 0.3452], ["Si", 0.0026, 0.5012, 0.9983], ["Si", 0.1705, 0.8363, 0.9996], ["Si", 0.0036, 0.9998, 0.0043], ["Si", 0.1623, 0.3292, 0.999], ["Si", 0.3325, 0.6685, 0.9988], ["Si", 0.3351, 0.1715, 0.9977], ["Si", 0.4994, 0.5069, 0.9998], ["Si", 0.6714, 0.8362, 0.9983], ["Si", 0.5008, 0.0025, 0.998], ["Si", 0.6636, 0.3376, 0.9998], ["Si", 0.8379, 0.6689, 0.999], ["Si", 0.8308, 0.17, 1.0], ["C", 0.1672, 0.6683, 0.0131], ["C", 0.335, 0.0038, 0.0127], ["C", 0.1696, 0.1694, 0.0144], ["C", 0.3298, 0.5, 0.0128], ["C", 0.5022, 0.8347, 0.0124], ["C", 0.4988, 0.3385, 0.0134], ["C", 0.6698, 0.6695, 0.013], ["C", 0.834, 0.0032, 0.0136], ["C", 0.6649, 0.1696, 0.0132], ["C", 0.8352, 0.5012, 0.0128], ["C", 0.0026, 0.8316, 0.0151], ["C", 0.9994, 0.3345, 0.0135], ["Si", 0.1667, 0.6669, 0.0552], ["Si", 0.3337, 0.0009, 0.0549], ["Si", 0.1682, 0.1679, 0.0558], ["Si", 0.3325, 0.4999, 0.0551], ["Si", 0.5003, 0.8335, 0.0547], ["Si", 0.4996, 0.3342, 0.0552], ["Si", 0.6672, 0.6671, 0.0551], ["Si", 0.8326, 0.0005, 0.0556], ["Si", 0.6661, 0.1671, 0.0552], ["Si", 0.8339, 0.5002, 0.055], ["Si", 0.0006, 0.8322, 0.0562], ["Si", 0.9999, 0.3337, 0.0553], ["C", 0.1667, 0.5, 0.0694], ["C", 0.3333, 0.8333, 0.0694], ["C", 0.1667, 1.0, 0.0694], ["C", 0.3333, 0.3333, 0.0694], ["C", 0.5, 0.6667, 0.0694], ["C", 0.5, 0.1667, 0.0694], ["C", 0.6667, 0.5, 0.0694], ["C", 0.8333, 0.8333, 0.0694], ["C", 0.6667, 1.0, 0.0694], ["C", 0.8333, 0.3333, 0.0694], ["C", 0.0, 0.6667, 0.0694], ["C", 0.0, 0.1667, 0.0694], ["Si", 0.1667, 0.5, 0.1112], ["Si", 0.3333, 0.8333, 0.1112], ["Si", 0.1667, 1.0, 0.1112], ["Si", 0.3333, 0.3333, 0.1112], ["Si", 0.5, 0.6667, 0.1112], ["Si", 0.5, 0.1667, 0.1112], ["Si", 0.6667, 0.5, 0.1112], ["Si", 0.8333, 0.8333, 0.1112], ["Si", 0.6667, 1.0, 0.1112], ["Si", 0.8333, 0.3333, 0.1112], ["Si", 0.0, 0.6667, 0.1112], ["Si", 0.0, 0.1667, 0.1112], ["C", 0.1667, 0.6667, 0.1251], ["C", 0.3333, 0.0, 0.1251], ["C", 0.1667, 0.1667, 0.1251], ["C", 0.3333, 0.5, 0.1251], ["C", 0.5, 0.8333, 0.1251], ["C", 0.5, 0.3333, 0.1251], ["C", 0.6667, 0.6667, 0.1251], ["C", 0.8333, 0.0, 0.1251], ["C", 0.6667, 0.1667, 0.1251], ["C", 0.8333, 0.5, 0.1251], ["C", 0.0, 0.8333, 0.1251], ["C", 0.0, 0.3333, 0.1251], ["Si", 0.1667, 0.6667, 0.1668], ["Si", 0.3333, 0.0, 0.1668], ["Si", 0.1667, 0.1667, 0.1668], ["Si", 0.3333, 0.5, 0.1668], ["Si", 0.5, 0.8333, 0.1668], ["Si", 0.5, 0.3333, 0.1668], ["Si", 0.6667, 0.6667, 0.1668], ["Si", 0.8333, 0.0, 0.1668], ["Si", 0.6667, 0.1667, 0.1668], ["Si", 0.8333, 0.5, 0.1668], ["Si", 0.0, 0.8333, 0.1668], ["Si", 0.0, 0.3333, 0.1668], ["C", 1.0, 0.5, 0.1806], ["C", 0.1667, 0.8333, 0.1806], ["C", 0.0, 0.0, 0.1806], ["C", 0.1667, 0.3333, 0.1806], ["C", 0.3333, 0.6667, 0.1806], ["C", 0.3333, 0.1667, 0.1806], ["C", 0.5, 0.5, 0.1806], ["C", 0.6667, 0.8333, 0.1806], ["C", 0.5, 1.0, 0.1806], ["C", 0.6667, 0.3333, 0.1806], ["C", 0.8333, 0.6667, 0.1806], ["C", 0.8333, 0.1667, 0.1806], ["Si", 1.0, 0.5, 0.2224], ["Si", 0.1667, 0.8333, 0.2224], ["Si", 0.0, 0.0, 0.2224], ["Si", 0.1667, 0.3333, 0.2224], ["Si", 0.3333, 0.6667, 0.2224], ["Si", 0.3333, 0.1667, 0.2224], ["Si", 0.5, 0.5, 0.2224], ["Si", 0.6667, 0.8333, 0.2224], ["Si", 0.5, 1.0, 0.2224], ["Si", 0.6667, 0.3333, 0.2224], ["Si", 0.8333, 0.6667, 0.2224], ["Si", 0.8333, 0.1667, 0.2224], ["C", 0.1667, 0.6667, 0.2363], ["C", 0.3333, 0.0, 0.2363], ["C", 0.1667, 0.1667, 0.2363], ["C", 0.3333, 0.5, 0.2363], ["C", 0.5, 0.8333, 0.2363], ["C", 0.5, 0.3333, 0.2363], ["C", 0.6667, 0.6667, 0.2363], ["C", 0.8333, 0.0, 0.2363], ["C", 0.6667, 0.1667, 0.2363], ["C", 0.8333, 0.5, 0.2363], ["C", 0.0, 0.8333, 0.2363], ["C", 0.0, 0.3333, 0.2363], ["H", 0.1667, 0.6667, 0.2599], ["H", 0.3333, 0.0, 0.2599], ["H", 0.1667, 0.1667, 0.2599], ["H", 0.3333, 0.5, 0.2599], ["H", 0.5, 0.8333, 0.2599], ["H", 0.5, 0.3333, 0.2599], ["H", 0.6667, 0.6667, 0.2599], ["H", 0.8333, 0.0, 0.2599], ["H", 0.6667, 0.1667, 0.2599], ["H", 0.8333, 0.5, 0.2599], ["H", 0.0, 0.8333, 0.2599], ["H", 0.0, 0.3333, 0.2599], ["O", 0.1446, 0.312, 0.9626], ["O", 0.0807, 0.9749, 0.8275], ["Er", 0.3556, 0.8496, 0.9307], ["Al", 0.4997, 0.1918, 0.664], ["O", 0.1807, 0.7056, 0.8362], ["O", 0.7571, 0.2269, 0.6908], ["Er", 0.0138, 0.1277, 0.8021], ["Er", 0.3062, 0.8289, 0.6764], ["Er", 0.5606, 0.1832, 0.8661], ["Al", 0.5144, 0.6812, 0.658], ["Al", 0.0774, 0.6374, 0.8698], ["O", 0.9704, 0.7237, 0.8653], ["Er", 0.8979, 0.3843, 0.7676], ["O", 0.5101, 0.8084, 0.686], ["O", 0.6032, 0.7501, 0.741], ["O", 0.6856, 0.8345, 0.9619], ["O", 0.6578, 0.3466, 0.9635], ["O", 0.3523, 0.4928, 0.7287], ["O", 0.006, 0.4935, 0.9618], ["O", 0.3563, 0.5528, 0.83], ["O", 0.6458, 0.5983, 0.9129], ["Er", 0.0115, 0.7411, 0.8117], ["O", 0.8315, 0.0186, 0.8954], ["O", 0.3219, 0.691, 0.7839], ["Al", 0.9336, 0.359, 0.6781], ["Al", 0.0402, 0.1478, 0.7125], ["Al", 0.4577, 0.6805, 0.7162], ["O", 0.1749, 0.6499, 0.9013], ["O", 0.5138, 0.8528, 0.8298], ["O", 0.1468, 0.0995, 0.6912], ["O", 0.7332, 0.2979, 0.8092], ["O", 0.3394, 0.1714, 0.6413], ["O", 0.3437, 0.1895, 0.9621], ["Er", 0.5953, 0.1908, 0.7261], ["Er", 0.6046, 0.8803, 0.8784], ["Al", 0.6341, 0.5011, 0.6642], ["O", 0.5078, 0.5176, 0.6384], ["O", 0.3535, 0.6726, 0.6415], ["O", 0.9886, 0.4913, 0.709], ["Er", 0.7009, 0.0187, 0.6708], ["Er", 0.6056, 0.5315, 0.7319], ["Al", 0.3346, 0.7062, 0.8227], ["O", 0.9337, 0.465, 0.8589], ["O", 0.6648, 0.8298, 0.6392], ["O", 0.2816, 0.6743, 0.7155], ["O", 0.7698, 0.17, 0.8562], ["O", 0.8498, 0.173, 0.6403], ["O", 0.8058, 0.6499, 0.6445], ["Er", 0.2966, 0.468, 0.7794], ["Er", 0.3023, 0.3615, 0.8569], ["O", 0.5266, 0.5296, 0.7804], ["O", 0.0529, 0.1863, 0.8563], ["Er", 0.639, 0.7256, 0.8119], ["O", 0.8647, 0.9971, 0.6998], ["O", 0.023, 0.9275, 0.9155], ["O", 0.725, 0.7747, 0.8573], ["O", 0.02, 0.0105, 0.6401], ["Er", 0.8213, 0.347, 0.9358], ["Er", 0.7789, 0.9675, 0.7461], ["O", 0.9919, 0.3213, 0.8078], ["Al", 0.9739, 0.6389, 0.723], ["O", 0.4397, 0.1163, 0.8199], ["O", 0.1825, 0.319, 0.6401], ["O", 0.8268, 0.1727, 0.9632], ["Er", 0.4901, 0.3599, 0.9324], ["Er", 0.9611, 0.9265, 0.8714], ["Al", 0.1628, 0.4762, 0.7194], ["O", 0.8599, 0.6856, 0.9629], ["O", 0.0661, 0.314, 0.6962], ["O", 0.8283, 0.6559, 0.7104], ["Er", 0.7275, 0.5626, 0.8727], ["Er", 0.9609, 0.1066, 0.9385], ["O", 0.9868, 0.4705, 0.6451], ["O", 0.4966, 0.999, 0.9624], ["O", 0.6617, 0.3438, 0.9007], ["O", 0.4765, 0.9882, 0.89], ["Al", 0.011, 0.8423, 0.9489], ["O", 0.1909, 0.9198, 0.7847], ["O", 0.1657, 0.8379, 0.9622], ["O", 0.1531, 0.8335, 0.6434], ["O", 0.9827, 0.3026, 0.9094], ["O", 0.3171, 0.384, 0.9035], ["O", 0.3227, 0.6658, 0.9625], ["O", 0.1025, 0.4131, 0.7547], ["O", 0.0173, 0.1087, 0.7511], ["Al", 0.2596, 0.0665, 0.8091], ["O", 0.7526, 0.1546, 0.7555], ["O", 0.4698, 0.0042, 0.7577], ["O", 0.5195, 0.3767, 0.8514], ["O", 0.0007, 0.6351, 0.7623], ["Al", 0.9185, 0.1905, 0.8785], ["O", 0.664, 0.3802, 0.755], ["Er", 0.9705, 0.8485, 0.6792], ["Er", 0.2588, 0.8137, 0.7537], ["Al", 0.5875, 0.6858, 0.9381], ["O", 0.5607, 0.3507, 0.6905], ["O", 0.1199, 0.8023, 0.708], ["Al", 0.177, 0.1679, 0.6558], ["O", 0.7788, 0.951, 0.7954], ["O", 0.0112, 0.9872, 0.9685], ["O", 0.439, 0.0548, 0.6918], ["O", 0.4986, 0.5274, 0.9629], ["O", 0.4874, 0.7398, 0.9143], ["O", 0.6392, 0.3389, 0.6406], ["O", 0.5083, 0.0241, 0.6412], ["Al", 0.8735, 0.3282, 0.8336], ["Er", 0.5814, 0.3825, 0.8023], ["O", 0.7676, 0.6078, 0.8154], ["Er", 0.2072, 0.4881, 0.9291], ["Er", 0.596, 0.0486, 0.7969], ["O", 0.2675, 0.2412, 0.8038], ["O", 0.5718, 0.6098, 0.6873]]}, "structure_after_r2scan": {"lattice_angstrom": [[9.228, 5.328, 0.0], [-9.228, 5.328, 0.0], [0.0, 0.0, 45.287]], "sites_fractional": [["Si", 0.9965, 0.4916, 0.6097], ["Si", 0.1616, 0.8304, 0.6079], ["Si", 0.9998, 0.9979, 0.6045], ["Si", 0.1687, 0.3308, 0.6056], ["Si", 0.3331, 0.6661, 0.6058], ["Si", 0.3342, 0.1657, 0.6043], ["Si", 0.4986, 0.5006, 0.6029], ["Si", 0.6674, 0.8333, 0.6035], ["Si", 0.5018, 0.0031, 0.6057], ["Si", 0.6636, 0.3337, 0.6053], ["Si", 0.8268, 0.6614, 0.6077], ["Si", 0.8388, 0.1702, 0.606], ["C", 0.1632, 0.6635, 0.5943], ["C", 0.3312, 0.997, 0.5924], ["C", 0.1672, 0.164, 0.5908], ["C", 0.3318, 0.5, 0.5912], ["C", 0.4995, 0.8346, 0.5915], ["C", 0.4983, 0.3328, 0.5907], ["C", 0.6672, 0.6664, 0.5906], ["C", 0.8343, 0.0009, 0.5916], ["C", 0.6689, 0.1689, 0.5921], ["C", 0.8334, 0.4988, 0.5935], ["C", 0.9955, 0.8281, 0.5928], ["C", 0.0031, 0.334, 0.592], ["Si", 0.1654, 0.6655, 0.5509], ["Si", 0.3325, 0.9988, 0.55], ["Si", 0.1668, 0.1662, 0.5493], ["Si", 0.3325, 0.5, 0.5495], ["Si", 0.4995, 0.8337, 0.5497], ["Si", 0.4995, 0.333, 0.5491], ["Si", 0.6675, 0.6668, 0.5492], ["Si", 0.8336, 0.0004, 0.5496], ["Si", 0.6674, 0.1673, 0.55], ["Si", 0.8339, 0.5, 0.5506], ["Si", 0.9987, 0.8315, 0.5502], ["Si", 0.0007, 0.334, 0.5502], ["C", 0.1667, 0.5, 0.5357], ["C", 0.3333, 0.8333, 0.5357], ["C", 0.1667, 1.0, 0.5357], ["C", 0.3333, 0.3333, 0.5357], ["C", 0.5, 0.6667, 0.5357], ["C", 0.5, 0.1667, 0.5357], ["C", 0.6667, 0.5, 0.5357], ["C", 0.8333, 0.8333, 0.5357], ["C", 0.6667, 1.0, 0.5357], ["C", 0.8333, 0.3333, 0.5357], ["C", 0.0, 0.6667, 0.5357], ["C", 0.0, 0.1667, 0.5357], ["Si", 0.1667, 0.5, 0.4939], ["Si", 0.3333, 0.8333, 0.4939], ["Si", 0.1667, 1.0, 0.4939], ["Si", 0.3333, 0.3333, 0.4939], ["Si", 0.5, 0.6667, 0.4939], ["Si", 0.5, 0.1667, 0.4939], ["Si", 0.6667, 0.5, 0.4939], ["Si", 0.8333, 0.8333, 0.4939], ["Si", 0.6667, 1.0, 0.4939], ["Si", 0.8333, 0.3333, 0.4939], ["Si", 0.0, 0.6667, 0.4939], ["Si", 0.0, 0.1667, 0.4939], ["C", 0.1667, 0.6667, 0.48], ["C", 0.3333, 0.0, 0.48], ["C", 0.1667, 0.1667, 0.48], ["C", 0.3333, 0.5, 0.48], ["C", 0.5, 0.8333, 0.48], ["C", 0.5, 0.3333, 0.48], ["C", 0.6667, 0.6667, 0.48], ["C", 0.8333, 0.0, 0.48], ["C", 0.6667, 0.1667, 0.48], ["C", 0.8333, 0.5, 0.48], ["C", 0.0, 0.8333, 0.48], ["C", 0.0, 0.3333, 0.48], ["Si", 0.1667, 0.6667, 0.4383], ["Si", 0.3333, 0.0, 0.4383], ["Si", 0.1667, 0.1667, 0.4383], ["Si", 0.3333, 0.5, 0.4383], ["Si", 0.5, 0.8333, 0.4383], ["Si", 0.5, 0.3333, 0.4383], ["Si", 0.6667, 0.6667, 0.4383], ["Si", 0.8333, 0.0, 0.4383], ["Si", 0.6667, 0.1667, 0.4383], ["Si", 0.8333, 0.5, 0.4383], ["Si", 0.0, 0.8333, 0.4383], ["Si", 0.0, 0.3333, 0.4383], ["C", 1.0, 0.5, 0.4245], ["C", 0.1667, 0.8333, 0.4245], ["C", 0.0, 0.0, 0.4245], ["C", 0.1667, 0.3333, 0.4245], ["C", 0.3333, 0.6667, 0.4245], ["C", 0.3333, 0.1667, 0.4245], ["C", 0.5, 0.5, 0.4245], ["C", 0.6667, 0.8333, 0.4245], ["C", 0.5, 1.0, 0.4245], ["C", 0.6667, 0.3333, 0.4245], ["C", 0.8333, 0.6667, 0.4245], ["C", 0.8333, 0.1667, 0.4245], ["Si", 1.0, 0.5, 0.3827], ["Si", 0.1667, 0.8333, 0.3827], ["Si", 0.0, 0.0, 0.3827], ["Si", 0.1667, 0.3333, 0.3827], ["Si", 0.3333, 0.6667, 0.3827], ["Si", 0.3333, 0.1667, 0.3827], ["Si", 0.5, 0.5, 0.3827], ["Si", 0.6667, 0.8333, 0.3827], ["Si", 0.5, 1.0, 0.3827], ["Si", 0.6667, 0.3333, 0.3827], ["Si", 0.8333, 0.6667, 0.3827], ["Si", 0.8333, 0.1667, 0.3827], ["C", 0.1667, 0.6667, 0.3688], ["C", 0.3333, 0.0, 0.3688], ["C", 0.1667, 0.1667, 0.3688], ["C", 0.3333, 0.5, 0.3688], ["C", 0.5, 0.8333, 0.3688], ["C", 0.5, 0.3333, 0.3688], ["C", 0.6667, 0.6667, 0.3688], ["C", 0.8333, 0.0, 0.3688], ["C", 0.6667, 0.1667, 0.3688], ["C", 0.8333, 0.5, 0.3688], ["C", 0.0, 0.8333, 0.3688], ["C", 0.0, 0.3333, 0.3688], ["H", 0.1667, 0.6667, 0.3452], ["H", 0.3333, 0.0, 0.3452], ["H", 0.1667, 0.1667, 0.3452], ["H", 0.3333, 0.5, 0.3452], ["H", 0.5, 0.8333, 0.3452], ["H", 0.5, 0.3333, 0.3452], ["H", 0.6667, 0.6667, 0.3452], ["H", 0.8333, 0.0, 0.3452], ["H", 0.6667, 0.1667, 0.3452], ["H", 0.8333, 0.5, 0.3452], ["H", 0.0, 0.8333, 0.3452], ["H", 0.0, 0.3333, 0.3452], ["Si", 1.0, 0.4985, 0.9982], ["Si", 0.1696, 0.8353, 0.9994], ["Si", 0.0025, 0.9985, 0.0039], ["Si", 0.1613, 0.3276, 0.999], ["Si", 0.3307, 0.6656, 0.9986], ["Si", 0.335, 0.1707, 0.9978], ["Si", 0.4994, 0.5049, 0.9998], ["Si", 0.6695, 0.8333, 0.9985], ["Si", 0.4991, 0.9994, 0.998], ["Si", 0.6635, 0.3359, 0.9997], ["Si", 0.8374, 0.6685, 0.9991], ["Si", 0.8305, 0.1671, 0.9999], ["C", 0.1658, 0.6666, 0.0127], ["C", 0.3345, 0.0025, 0.0126], ["C", 0.1687, 0.1679, 0.0142], ["C", 0.3295, 0.4983, 0.0125], ["C", 0.5005, 0.8321, 0.0123], ["C", 0.4991, 0.3373, 0.0133], ["C", 0.6689, 0.6677, 0.0132], ["C", 0.8329, 0.0009, 0.0136], ["C", 0.6644, 0.1675, 0.0128], ["C", 0.8342, 0.5002, 0.0128], ["C", 0.0024, 0.8314, 0.015], ["C", 0.9985, 0.3327, 0.0134], ["Si", 0.1663, 0.6665, 0.055], ["Si", 0.3334, 0.0006, 0.0548], ["Si", 0.1679, 0.1676, 0.0556], ["Si", 0.3323, 0.4994, 0.055], ["Si", 0.4999, 0.8328, 0.0547], ["Si", 0.4997, 0.334, 0.0552], ["Si", 0.6671, 0.6666, 0.0551], ["Si", 0.8324, 0.0001, 0.0556], ["Si", 0.666, 0.1667, 0.055], ["Si", 0.8337, 0.5001, 0.055], ["Si", 0.0007, 0.8322, 0.0561], ["Si", 0.9997, 0.3333, 0.0552], ["C", 0.1667, 0.5, 0.0694], ["C", 0.3333, 0.8333, 0.0694], ["C", 0.1667, 1.0, 0.0694], ["C", 0.3333, 0.3333, 0.0694], ["C", 0.5, 0.6667, 0.0694], ["C", 0.5, 0.1667, 0.0694], ["C", 0.6667, 0.5, 0.0694], ["C", 0.8333, 0.8333, 0.0694], ["C", 0.6667, 1.0, 0.0694], ["C", 0.8333, 0.3333, 0.0694], ["C", 0.0, 0.6667, 0.0694], ["C", 0.0, 0.1667, 0.0694], ["Si", 0.1667, 0.5, 0.1112], ["Si", 0.3333, 0.8333, 0.1112], ["Si", 0.1667, 1.0, 0.1112], ["Si", 0.3333, 0.3333, 0.1112], ["Si", 0.5, 0.6667, 0.1112], ["Si", 0.5, 0.1667, 0.1112], ["Si", 0.6667, 0.5, 0.1112], ["Si", 0.8333, 0.8333, 0.1112], ["Si", 0.6667, 1.0, 0.1112], ["Si", 0.8333, 0.3333, 0.1112], ["Si", 0.0, 0.6667, 0.1112], ["Si", 0.0, 0.1667, 0.1112], ["C", 0.1667, 0.6667, 0.1251], ["C", 0.3333, 0.0, 0.1251], ["C", 0.1667, 0.1667, 0.1251], ["C", 0.3333, 0.5, 0.1251], ["C", 0.5, 0.8333, 0.1251], ["C", 0.5, 0.3333, 0.1251], ["C", 0.6667, 0.6667, 0.1251], ["C", 0.8333, 0.0, 0.1251], ["C", 0.6667, 0.1667, 0.1251], ["C", 0.8333, 0.5, 0.1251], ["C", 0.0, 0.8333, 0.1251], ["C", 0.0, 0.3333, 0.1251], ["Si", 0.1667, 0.6667, 0.1668], ["Si", 0.3333, 0.0, 0.1668], ["Si", 0.1667, 0.1667, 0.1668], ["Si", 0.3333, 0.5, 0.1668], ["Si", 0.5, 0.8333, 0.1668], ["Si", 0.5, 0.3333, 0.1668], ["Si", 0.6667, 0.6667, 0.1668], ["Si", 0.8333, 0.0, 0.1668], ["Si", 0.6667, 0.1667, 0.1668], ["Si", 0.8333, 0.5, 0.1668], ["Si", 0.0, 0.8333, 0.1668], ["Si", 0.0, 0.3333, 0.1668], ["C", 1.0, 0.5, 0.1806], ["C", 0.1667, 0.8333, 0.1806], ["C", 0.0, 0.0, 0.1806], ["C", 0.1667, 0.3333, 0.1806], ["C", 0.3333, 0.6667, 0.1806], ["C", 0.3333, 0.1667, 0.1806], ["C", 0.5, 0.5, 0.1806], ["C", 0.6667, 0.8333, 0.1806], ["C", 0.5, 1.0, 0.1806], ["C", 0.6667, 0.3333, 0.1806], ["C", 0.8333, 0.6667, 0.1806], ["C", 0.8333, 0.1667, 0.1806], ["Si", 1.0, 0.5, 0.2224], ["Si", 0.1667, 0.8333, 0.2224], ["Si", 0.0, 0.0, 0.2224], ["Si", 0.1667, 0.3333, 0.2224], ["Si", 0.3333, 0.6667, 0.2224], ["Si", 0.3333, 0.1667, 0.2224], ["Si", 0.5, 0.5, 0.2224], ["Si", 0.6667, 0.8333, 0.2224], ["Si", 0.5, 1.0, 0.2224], ["Si", 0.6667, 0.3333, 0.2224], ["Si", 0.8333, 0.6667, 0.2224], ["Si", 0.8333, 0.1667, 0.2224], ["C", 0.1667, 0.6667, 0.2363], ["C", 0.3333, 0.0, 0.2363], ["C", 0.1667, 0.1667, 0.2363], ["C", 0.3333, 0.5, 0.2363], ["C", 0.5, 0.8333, 0.2363], ["C", 0.5, 0.3333, 0.2363], ["C", 0.6667, 0.6667, 0.2363], ["C", 0.8333, 0.0, 0.2363], ["C", 0.6667, 0.1667, 0.2363], ["C", 0.8333, 0.5, 0.2363], ["C", 0.0, 0.8333, 0.2363], ["C", 0.0, 0.3333, 0.2363], ["H", 0.1667, 0.6667, 0.2599], ["H", 0.3333, 0.0, 0.2599], ["H", 0.1667, 0.1667, 0.2599], ["H", 0.3333, 0.5, 0.2599], ["H", 0.5, 0.8333, 0.2599], ["H", 0.5, 0.3333, 0.2599], ["H", 0.6667, 0.6667, 0.2599], ["H", 0.8333, 0.0, 0.2599], ["H", 0.6667, 0.1667, 0.2599], ["H", 0.8333, 0.5, 0.2599], ["H", 0.0, 0.8333, 0.2599], ["H", 0.0, 0.3333, 0.2599], ["O", 0.1422, 0.3096, 0.9624], ["O", 0.0723, 0.9609, 0.8277], ["Er", 0.3561, 0.8424, 0.9311], ["Al", 0.4959, 0.1862, 0.6643], ["O", 0.1766, 0.701, 0.8368], ["O", 0.7477, 0.2144, 0.6921], ["Er", 0.0064, 0.1143, 0.8015], ["Er", 0.3058, 0.8244, 0.677], ["Er", 0.56, 0.1778, 0.8663], ["Al", 0.5118, 0.6794, 0.6584], ["Al", 0.0713, 0.6292, 0.8701], ["O", 0.9609, 0.7133, 0.8662], ["Er", 0.8911, 0.3679, 0.7668], ["O", 0.5087, 0.8075, 0.6872], ["O", 0.5974, 0.7382, 0.7419], ["O", 0.6818, 0.829, 0.9622], ["O", 0.6588, 0.3436, 0.9633], ["O", 0.3487, 0.4806, 0.7301], ["O", 0.9975, 0.485, 0.9616], ["O", 0.3474, 0.5414, 0.8304], ["O", 0.6444, 0.5927, 0.9127], ["Er", 0.006, 0.7299, 0.8128], ["O", 0.8263, 0.0114, 0.8958], ["O", 0.313, 0.6789, 0.784], ["Al", 0.9248, 0.343, 0.677], ["Al", 0.0286, 0.1312, 0.7127], ["Al", 0.4549, 0.6684, 0.7159], ["O", 0.1687, 0.6411, 0.9019], ["O", 0.5091, 0.8443, 0.8294], ["O", 0.138, 0.0851, 0.6918], ["O", 0.724, 0.2864, 0.8089], ["O", 0.3366, 0.1683, 0.6421], ["O", 0.3461, 0.1919, 0.9622], ["Er", 0.5845, 0.1774, 0.7264], ["Er", 0.6018, 0.8767, 0.8783], ["Al", 0.6326, 0.4968, 0.6648], ["O", 0.5088, 0.5175, 0.6392], ["O", 0.3516, 0.6722, 0.6423], ["O", 0.9799, 0.4743, 0.7093], ["Er", 0.6986, 0.0117, 0.6711], ["Er", 0.5968, 0.519, 0.7319], ["Al", 0.3284, 0.6967, 0.8228], ["O", 0.9318, 0.4589, 0.857], ["O", 0.6625, 0.8282, 0.64], ["O", 0.2767, 0.6602, 0.7151], ["O", 0.7645, 0.1647, 0.857], ["O", 0.8493, 0.175, 0.642], ["O", 0.8055, 0.6498, 0.645], ["Er", 0.2937, 0.4604, 0.7793], ["Er", 0.2968, 0.3519, 0.8569], ["O", 0.5218, 0.5209, 0.7813], ["O", 0.0483, 0.176, 0.8565], ["Er", 0.6341, 0.7174, 0.8119], ["O", 0.8527, 0.9859, 0.7005], ["O", 0.0218, 0.9275, 0.9148], ["O", 0.7168, 0.7659, 0.8575], ["O", 0.0168, 0.0047, 0.6409], ["Er", 0.8175, 0.3361, 0.9362], ["Er", 0.7674, 0.9565, 0.7465], ["O", 0.9774, 0.3008, 0.8067], ["Al", 0.9645, 0.6229, 0.7224], ["O", 0.4334, 0.1073, 0.8198], ["O", 0.1796, 0.3143, 0.641], ["O", 0.8282, 0.167, 0.9629], ["Er", 0.4929, 0.3582, 0.9328], ["Er", 0.9513, 0.9157, 0.8713], ["Al", 0.1554, 0.4625, 0.7194], ["O", 0.8608, 0.6873, 0.9631], ["O", 0.058, 0.2989, 0.6966], ["O", 0.8197, 0.6412, 0.7092], ["Er", 0.7183, 0.5542, 0.8722], ["Er", 0.9657, 0.1079, 0.9379], ["O", 0.9839, 0.4679, 0.6457], ["O", 0.4925, 0.991, 0.9624], ["O", 0.6578, 0.3372, 0.9005], ["O", 0.4777, 0.986, 0.8906], ["Al", 0.011, 0.8426, 0.9485], ["O", 0.1831, 0.9003, 0.7856], ["O", 0.1657, 0.8376, 0.962], ["O", 0.1521, 0.8298, 0.6445], ["O", 0.9811, 0.2971, 0.9094], ["O", 0.3134, 0.3811, 0.9031], ["O", 0.3186, 0.6588, 0.962], ["O", 0.0982, 0.4034, 0.7553], ["O", 0.0039, 0.0936, 0.7515], ["Al", 0.2513, 0.0533, 0.8087], ["O", 0.7376, 0.1401, 0.7562], ["O", 0.4561, 0.9895, 0.7575], ["O", 0.5124, 0.3677, 0.8513], ["O", 0.9905, 0.6178, 0.762], ["Al", 0.9148, 0.1831, 0.8785], ["O", 0.6473, 0.3635, 0.7552], ["Er", 0.9748, 0.8362, 0.6776], ["Er", 0.2482, 0.7969, 0.7537], ["Al", 0.5882, 0.6825, 0.9379], ["O", 0.5547, 0.3453, 0.6913], ["O", 0.1143, 0.7872, 0.7079], ["Al", 0.1725, 0.1618, 0.6567], ["O", 0.7758, 0.9354, 0.795], ["O", 0.0088, 0.9865, 0.9681], ["O", 0.4285, 0.0484, 0.6923], ["O", 0.5001, 0.5234, 0.9627], ["O", 0.49, 0.7402, 0.9143], ["O", 0.6378, 0.3368, 0.6416], ["O", 0.508, 0.0212, 0.6423], ["Al", 0.8656, 0.3172, 0.8327], ["Er", 0.5789, 0.3771, 0.8026], ["O", 0.76, 0.5972, 0.8167], ["Er", 0.2021, 0.4813, 0.929], ["Er", 0.5808, 0.0396, 0.7963], ["O", 0.2555, 0.2268, 0.8035], ["O", 0.5584, 0.6021, 0.6887]]}, "definitions": "The barrier for holes is the channel's valence edge less the insulator's, and that for electrons is the insulator's conduction edge less the channel's. By our own rule, the glass's valence edge passes over one filled level for every 20 anions, which in oxides usually puts it 0.2 to 0.7 eV under the highest, and with nitrogen can put it further. Its conduction edge passes over up to as many empty levels that are spread over fewer than ten atoms.", "run_times": ["r²SCAN and HSE06 on the channel's crystal in our DFT code (8 atoms): 8 s on 16 vCPUs (Intel Xeon).", "melt, quench and vibrations of the glass with PET-MAD, 6 runs (105 atoms): 2,084 to 3,190 s each on 4 vCPUs (AMD EPYC).", "r²SCAN relaxation of the glass in our DFT code, 6 runs (105 atoms): 154 to 418 s each on 16 vCPUs (Intel Xeon).", "levels of the glass in our DFT code, once with HSE06 and twice with dielectric-dependent PBE0, 6 runs (105 atoms): 184 to 761 s each on 16 vCPUs (AMD EPYC, Intel Xeon).", "melt and quench of the insulator on the channel with PET-MAD, 10 runs (280 atoms): 566 to 3,637 s each on 16 vCPUs (AMD EPYC, Intel Xeon).", "r²SCAN relaxation of the stack in our DFT code, 10 runs (376 atoms): 188 to 374 s each on 16 vCPUs (AMD EPYC, Intel Xeon)."]}